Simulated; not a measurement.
{"formula": "Ba3LaAl8", "space_group": "R3m", "property": "electric field gradients and quadrupole couplings", "method": {"name": "r²SCAN", "program": "dft", "known_error": "In our tests on 74 crystals, 83 quadrupole couplings of various elements lay typically 10% from the measured ones, and within 25% four times in five, though small ones can be far off."}, "notes": ["The gradients are for atoms at rest. Vzz is the tensor's principal value of largest size. A coupling is the size of eQVzz/h, for the isotope's tabulated quadrupole moment Q (Stone, IAEA, INDC(NDS)-0833, 2021). A site's number counts its element's sites in the structure's order."], "caution": "Some of these results are doubtful; see the notes after them.", "structure": {"cell": {"a": 5.944, "c": 29.032}, "sites": [["Ba", "3a", 0, 0, 0], ["Ba", "3a", 0, 0, 0.1238], ["Ba", "3a", 0, 0, 0.498], ["La", "3a", 0, 0, 0.6233], ["Al", "3a", 0, 0, 0.3114], ["Al", "3a", 0, 0, 0.8105], ["Al", "9b", 0.166, 0.834, 0.897], ["Al", "9b", 0.1687, 0.8313, 0.3924]], "relaxed_in": "r²SCAN", "starting_structure": "a calculated one from the Alexandria database"}, "values": {"sites": {"Ba1": {"Vzz_1e21_V_per_m2": 2.83, "asymmetry": 0.0, "isotope": "137Ba", "quadrupole_coupling_size_MHz": 16.1, "highest_NQR_line_MHz": 8.07}, "Ba2": {"Vzz_1e21_V_per_m2": null}, "Ba3": {"Vzz_1e21_V_per_m2": -1.26, "asymmetry": 0.0, "isotope": "137Ba", "quadrupole_coupling_size_MHz": 7.2, "highest_NQR_line_MHz": 3.6}, "La": {"Vzz_1e21_V_per_m2": 1.05, "asymmetry": 0.0, "isotope": "139La", "quadrupole_coupling_size_MHz": 5.21, "highest_NQR_line_MHz": 1.12}, "Al1": {"Vzz_1e21_V_per_m2": 1.01, "asymmetry": 0.0, "Vzz_axis": "along c", "isotope": "27Al", "quadrupole_coupling_size_MHz": 3.57, "highest_NQR_line_MHz": 1.07}, "Al2": {"Vzz_1e21_V_per_m2": 1.01, "asymmetry": 0.0, "Vzz_axis": "along c", "isotope": "27Al", "quadrupole_coupling_size_MHz": 3.58, "highest_NQR_line_MHz": 1.07}, "Al3": {"Vzz_1e21_V_per_m2": 1.12, "asymmetry": 0.21, "Vzz_axis": "at 32° to its shortest bond (to Al)", "isotope": "27Al", "quadrupole_coupling_size_MHz": 3.98, "highest_NQR_line_MHz": 1.18}, "Al4": {"Vzz_1e21_V_per_m2": 1.04, "asymmetry": 0.23, "Vzz_axis": "at 37° to its shortest bond (to Al)", "isotope": "27Al", "quadrupole_coupling_size_MHz": 3.7, "highest_NQR_line_MHz": 1.1}}}, "ground_state": {"method": "r²SCAN", "program": "dft", "energy_above_hull_meV_per_atom": 58, "magnetic_order": "none"}, "notes_on_the_results": {"notes": ["In 10²¹ V/m², Vzz comes out as +0.01 (asymmetry 0.00) at Ba2. That isn't given as a value, since it changes much with the k-points.", "By Löwdin's projections, Al2's p orbital along the axis of Vzz holds 0.62 electrons, and the two across it 0.71 each on average; Al3's p orbital along the axis of Vzz holds 0.63 electrons, and the two across it 0.73 each on average; Al4's p orbital along the axis of Vzz holds 0.63 electrons, and the two across it 0.72 each on average. These counts move charge from anions to cations, so they compare only between sites with like neighbours, and to about 0.03 electron. In our tests an imbalance of under 0.2 electron followed the gradient poorly.", "At Ba1, Ba3 and La, a coarser mesh of k-points may change the gradient by up to a quarter, or by 0.04 × 10²¹ V/m² where it is small."]}, "run_times": {"this_property": ["r²SCAN single point with electric field gradients (12 atoms, 864 k-points): 8 s on 16 vCPUs (AMD EPYC).", "r²SCAN single point with electric field gradients (12 atoms, 338 k-points): 34 s on 4 vCPUs (Intel Xeon).", "r²SCAN single point (12 atoms, 338 k-points): 47 s on 4 vCPUs (Intel Xeon).", "Together these used 7.5 vCPU-minutes."]}}